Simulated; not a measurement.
{"formula": "Tl3CoBr6", "space_group": "Cmc2_1", "property": "plasma frequency and Fermi velocity", "method": {"name": "r²SCAN+U+rVV10 (U = 2.3 eV on Co)", "program": "The DFT code and BoltzTraP2 26.3.1", "known_error": "In our tests on 28 metals, its plasma frequencies missed the measured ones by 13% in the median and were mostly too high, most of all in the magnets Fe and FeSn, at 1.7 and 2.6 times the measured."}, "notes": ["BoltzTraP2 interpolated the bands from 150 irreducible k-points. The sums over the Fermi surface are at 300 K, without spin–orbit coupling. The plasma frequency is Drude's, unscreened. All electrons are taken to have one mean free path λ, which isn't calculated. Correlations that make electrons heavier are left out.", "These figures depend on the U, and this method can leave a real Mott insulator metallic.", "These are the figures of the magnetic order that is given, and can change much with that order.", "The remaining notes are on the crystal's structure and ground state.", "r²SCAN+U+rVV10 can choose the wrong magnetic order, or give one to a crystal that really has none."], "caution": "The crystal's structure or ground state is in some doubt; see the notes after the results.", "structure": {"cell": {"a": 11.558, "b": 15.387, "c": 7.571}, "sites": [["Tl", "4a", 0, 0.1243, 0], ["Tl", "8b", 0.1891, 0.4012, 0.0305], ["Co", "4a", 0, 0.3134, 0.597], ["Br", "4a", 0, 0.2959, 0.2825], ["Br", "4a", 0, 0.4609, 0.7097], ["Br", "8b", 0.1732, 0.2517, 0.7225], ["Br", "8b", 0.1583, 0.0093, 0.2709]], "relaxed_in": "r²SCAN+U+rVV10 (U = 2.3 eV on Co)", "starting_structure": "a calculated one from the Alexandria database"}, "values": {"plasma_frequency_eV": 0.83, "rms_fermi_velocity_1e5_m_per_s": 1.18, "resistivity_times_mean_free_path_1e-16_ohm_m2": 94.4, "lowest_plasma_frequency_eV": 0.7, "highest_plasma_frequency_eV": 0.89, "resistivity_times_mean_free_path_along_best_axis_1e-16_ohm_m2": 81.7, "resistivity_times_mean_free_path_along_worst_axis_1e-16_ohm_m2": 133, "spin_polarisation_of_current_percent": 38}, "ground_state": {"method": "r²SCAN+U+rVV10", "program": "dft", "energy_above_hull_meV_per_atom": 99, "magnetic_order": "ferromagnetic", "kind_of_order_is_decided_in_this_method": false}, "notes_on_the_results": {"notes": ["The plasma frequency is 0.89 eV along c, 0.88 along a and 0.70 along b, with a root mean square of 0.83.", "The resistivity times λ is 81.7 × 10⁻¹⁶ Ω m² along c, 83.3 along a and 133 along b, with a harmonic mean of 94.4.", "The mean plasma frequency is 0.69 eV for the majority spin and 0.46 eV for the minority spin, which add in squares. In these sums the two spins have 0.30 and 0.34 states per eV and atom, with root-mean-square velocities of 1.42 and 0.90 × 10⁵ m/s. With one relaxation time, the current's spin polarisation is 38%, in favour of the majority spin.", "The remaining notes are on the crystal's structure and ground state.", "The crystal's relaxation moved far from the starting structure.", "The magnetic order is undecided, since the lowest states are too close to rank with confidence.", "The crystal comes out as a metal with its U, which suits insulators: a U favours moments, and an order of charges or orbitals that would open a gap can be missed."]}, "run_times": {"this_property": ["r²SCAN+U+rVV10 single point with band energies, 5 runs (20 atoms, 252 k-points, spin-polarised): from 95 s (bands at 27 k-points) to 7.0 min (bands at 320 k-points) on 16 vCPUs (Intel Xeon), summing to 18 min.", "BoltzTraP2, band interpolation and Boltzmann transport, 3 runs (20 atoms, 12 bands): from 2 s (58 irreducible k-points) to 3 s (150 irreducible k-points) on 4 vCPUs (AMD EPYC), summing to 8 s.", "Together these used 4.8 vCPU-hours."]}}